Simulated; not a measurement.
{"fragment": "Cu(P(CH3)3)Cp", "formula": "CuPC8H14", "covered_by": "H*, 30 in the cell, or 16.4 a nm²", "abbreviations": {"Cp": "cyclopentadienyl, C5H5"}, "face": "θ-CuAl₂(001)", "about": "Part of a network of reactions for the thermal atomic layer deposition of CuAl2 on itself. The slab was cut from the crystal at rev-vdW-DF2's lattice (a = 6.044, c = 4.870 Å), and is 7.1 Å thick, with its lowest 55% of atoms held and Al outermost. In rev-vdW-DF2 it had the lowest surface energy of 29 endings of 9 low-index faces that aren't polar, each in its smallest cell, at chemical potentials midway between those of the film's equilibria with its two neighbouring solids. In rev-vdW-DF2's tests of this slab with Cl, CO and an adatom, a finer k-mesh than the energies' moved an energy of adsorption by up to 0.07 eV (5.8%), a wider cell (where the site was the same) by 0.02 eV (1.8%), and more held layers by 0.10 eV (8.0%), where the percentages are of those energies' mean size. The film is taken to be this form of the crystal, though it may grow in another, or be amorphous.", "method": "Plane-wave PAW DFT in our DFT code. rev-vdW-DF2 made the structures and vibrations, from starts that learned potentials proposed, and r²SCAN+rVV10, optB88-vdW and RPBE are single points on those structures. optB88-vdW is close kin to rev-vdW-DF2, so their agreement shows little. RPBE has no dispersion, so it binds large fragments too weakly, to the slab and to each other. A star marks what is adsorbed. Energies are electronic, with no zero-point energy unless they say so. PET-MAD ran with D3 dispersion. The slab is Al80Cu30, with its lowest 60 atoms held, in a cell of 1.83 nm² by 27.5 Å, with a dipole correction. Its k-mesh is 2×2 shifted for structures and 3×3 for energies, which are extrapolated from a Gaussian smearing of 0.2 eV. Each energy had a search for lower electronic states. rev-vdW-DF2's also tested for a magnet, and the other methods have spin only where it found one. In a bond or a structure the slab's atoms are marked (s) and the layer's (l), and z is from the slab's highest atom under the layer alone. Atoms count as bonded within 1.22 times the sum of their covalent radii plus 0.1 Å, and hollows of different stacking aren't told apart. Wavenumbers are with the slab held still, so by the reduced mass the stretch of a bond to one of its atoms is too low, by up to about half where that atom is much the lighter. The layer is held still too, so the stretch of a heavy atom's bond to one of its light atoms can be several times too low. The layer's copies are spectators, and whatever the equation names is added to them. Every structure has that same count, which stay whole on the slab but are arranged anew, and its energy is taken against the layer alone, as its own search arranged it, which needn't be the lowest way. What is added can squeeze the spectators into the rest of a small cell, which can cost more than on a wide face at this coverage. Only a metal atom that is added, bare or in a complex, may bond to spectators, and not if one of its ligands is their like. Any other bond to one counts as another species, and so as another step. Whether such a layer would form, or last at a process's temperature, isn't tested here.", "the_layer_alone_in_rev-vdW-DF2": {"copies_by_their_bonds": {"H to 1 Al": 14, "H to 2 Al": 14, "H to 1 Al and 1 Cu": 2}, "copies_under_a_slab_atom": 4, "it_rebuilds_the_face": "It moves atoms of the slab by up to about 1.4 Å."}, "known_errors": ["Against 9 binding energies of H, O and small molecules on Ru, Rh and Ir, derived from measurements, the mean absolute error was 0.33 eV (29% of the mean size) in rev-vdW-DF2, 0.49 (43%) in r²SCAN+rVV10, 0.33 (29%) in optB88-vdW and 0.29 (25%) in RPBE. In rev-vdW-DF2, all of them were too strong. RPBE's error is mostly that of NH₃ and two alkanes, which it binds too weakly or not at all. In rev-vdW-DF2, 7 differences between them of over 0.2 eV (0.61 on average) were 25% off, and 100% had the right sign. So rev-vdW-DF2 missed our pass mark (0.2 eV and 25%, with differences under 50% off and 85% right in sign). Trends between faces are barely tested. No measured case had a halogen, a precursor or a large ligand, or was on Mo or a compound.", "In all 26 whole reactions that were checked against tabulated enthalpies (of metal halides, carbonyls and RuO₄), all four methods put the way from the gaseous precursor to the film too far uphill, by a mean 1.6 to 1.9 eV a molecule (47% to 57% of the mean size). Their spread doesn't show this error, and how it's shared among the steps is unknown.", "That check is of clean faces. Among spectators only two values were checked, water's binding among O on Ru and CO's barrier to burning among O on Rh (with 0.44 of a layer, against the measured 0.5), and the mean absolute error was 0.18 eV (20% of the mean size) in rev-vdW-DF2, 0.33 (37%) in r²SCAN+rVV10, 0.18 (21%) in optB88-vdW and 0.27 (30%) in RPBE. These are too few for a pass.", "A lower arrangement may exist. A fragment that is no step's reactant has seldom had such a start.", "It found one for 1 of the 2 that had none.", "In 14 random cases with no spin in the narrower cells, VASP's r²SCAN+rVV10 gave the saddles' heights over their two ends within 0.008 eV of this program's on average (1.0% of their mean size), and 0.04 eV at worst."], "search": "The learned potential PET-MAD relaxed 112 starts, and then 96 changes to the lowest. The starts brought the free molecule down onto the layer or into a hole in it, or took its poses from the clean face, so a lower form may lie behind a barrier. Some were set aside, as it broke up (6 starts); two spectators came within bonding distance (5 starts); one of the slab's atoms left its site (3 starts). Another learned potential relaxed the lowest again. DFT relaxed 6 of the proposed structures. The given state is from one that was taken from the path of a step.", "reaction": "Cu(P(CH3)3)Cp(g) → Cu(P(CH3)3)(Cp)*", "its_energy_eV": {"covered": {"rev-vdW-DF2": -0.91, "optB88-vdW": -0.96, "signs": "differ, but only by RPBE's"}, "clean": {"rev-vdW-DF2": -1.77, "r²SCAN+rVV10": -1.78, "optB88-vdW": -1.93, "RPBE": -0.47}}, "rise_from_the_clean_face_eV": {"rev-vdW-DF2": 0.86, "optB88-vdW": 0.97, "signs": "agree"}, "entrance": "PET-MAD pressed the molecule through the layer onto the slab and lifted it off in several ways, and DFT relaxed only the highest point of the lowest one or two, with the height of its centre held and springs that keep its bonds from stretching far, which can raise it. A point whose layer then moved by over 0.8 Å is passed over, so the easiest way in may be lower. It lay 3.5 Å from the slab, and at -0.51 eV against the free molecule in rev-vdW-DF2. So no clear barrier over the gas was seen, but the potential may hide one further in.", "in_rev-vdW-DF2": {"bonded": "Cu to 3 Al; C to 1 Al; Cu to a spectator's H", "bonded_on_the_clean_face": "Cu to 3 Al; C to 1 Al", "bonds_to_the_slab_Å": {"Cu1–Al(s)": [2.42, 2.57, 2.66], "C15–Al(s)": [2.06]}, "own_bonds_Å": {"Cu1–P6": 2.3, "C2–P6": 1.83, "P6–C7": 1.84, "P6–C11": 1.83, "Cu1–C17": 2.33, "C15–C17": 1.49, "Cu1–C19": 2.25, "C17–C19": 1.4, "C19–C21": 1.45, "C15–C23": 1.47, "C21–C23": 1.37}, "bader_charge_e": -0.69, "bader_charges_e": {"Cu1": -0.3, "C2": -0.56, "P6": 1.55, "C7": -0.51, "C11": -0.54, "C15": -0.56, "C17": -0.14, "C19": -0.11, "C21": -0.04, "C23": -0.04}, "work_function_eV": {"the_layer_alone": 5.38, "with_it": 4.16}, "to_the_nearest_spectators_Å": ["Cu1–H(l) 1.73", "H16–H(l) 1.96", "H24–H(l) 2.09"], "structure_Å": "Cu1 0.00 0.00 1.23; C2 -3.34 -0.83 2.18; H3 -3.20 -1.82 1.73; H4 -4.02 -0.93 3.04; H5 -3.79 -0.14 1.46; P6 -1.72 -0.20 2.74; C7 -1.37 -1.37 4.12; H8 -1.11 -2.35 3.70; H9 -0.54 -1.01 4.74; H10 -2.27 -1.47 4.75; C11 -2.16 1.35 3.61; H12 -2.88 1.15 4.41; H13 -2.60 2.05 2.89; H14 -1.26 1.82 4.04; C15 3.14 -0.58 1.40; H16 4.18 -0.19 1.46; C17 2.19 0.47 1.85; H18 2.35 1.54 1.65; C19 1.46 -0.03 2.94; H20 0.90 0.59 3.64; C21 1.90 -1.39 3.20; H22 1.50 -2.04 3.97; C23 2.89 -1.71 2.31; H24 3.41 -2.66 2.25; Al(s) 0.24 -1.50 -0.85; Al(s) -1.42 1.39 -0.15; Al(s) 1.17 1.07 -0.91; Al(s) 3.37 -0.99 -0.61; H(l) 0.05 -1.68 0.83; H(l) 5.80 0.25 0.46; H(l) 4.36 -3.84 0.82"}, "doubts": ["Some of these results are doubtful; see the notes after them."], "notes_on_the_results": {"doubts": ["Cu(P(CH3)3)(Cp)*, with the layer, moves an atom of the slab by about 1.37 Å, so it doesn't simply lie on the face as that was cut."]}, "run_times": ["a search for a fragment's layers with the learned potential PET-MAD (153 atoms): 3,264 s on 16 vCPUs (AMD EPYC).", "anneals by molecular dynamics, and relaxations with a learned potential, and not DFT (140 atoms): 100 s on one shared H100.", "relaxations with a learned potential, and not DFT, 2 runs (140 to 164 atoms): 2 s each on one shared H100.", "rev-vdW-DF2 relaxation of a slab in our DFT code, 11 runs (140 to 164 atoms): 81 to 1,404 s each on 16 vCPUs (AMD EPYC, Intel Xeon).", "rev-vdW-DF2 single point on a slab in our DFT code, with a search for lower electronic states, 7 runs (140 to 164 atoms): 36 to 961 s each on 16 vCPUs (AMD EPYC, Intel Xeon).", "a search for a fragment's poses with the learned potential PET-MAD (134 atoms): 1,659 s on 16 vCPUs (Intel Xeon).", "a search for a fragment's poses among spectators with the learned potential PET-MAD (164 atoms): 3,217 s on 16 vCPUs (AMD EPYC).", "r²SCAN+rVV10 single point on a slab in our DFT code, with a search for lower electronic states, 4 runs (140 to 164 atoms): 172 to 328 s each on 16 vCPUs (AMD EPYC).", "optB88-vdW single point on a slab in our DFT code, with a search for lower electronic states, 4 runs (140 to 164 atoms): 75 to 337 s each on 16 vCPUs (AMD EPYC, Intel Xeon).", "RPBE single point on a slab in our DFT code, with a search for lower electronic states, 4 runs (140 to 164 atoms): 55 to 133 s each on 16 vCPUs (AMD EPYC, Intel Xeon).", "rev-vdW-DF2 force constants of an adsorbate by finite differences in our DFT code, 4 runs (164 atoms): 655 to 3,048 s each on 16 vCPUs (AMD EPYC, Intel Xeon).", "rev-vdW-DF2 relaxation with a molecule's height held in our DFT code, with the learned potential PET-MAD choosing the steps, 2 runs (164 atoms): 365 to 440 s each on 16 vCPUs (Intel Xeon)."]}